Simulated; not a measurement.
{"film": "amorphous In–Zn oxide (In:Zn = 2:1)", "defect": "one added H", "method": "Plane-wave PAW DFT in VASP 6.6.1, with the potentials In_d, Ga_d_GW, Zn, O and H, at 450 eV, in a periodic amorphous cell of about 72 metal atoms, made self-consistent at the one k-point (¼, ¼, ¼). Each run begins with a rough one in PBEsol, which in a charged cell gives a BRMIX warning, as it starts from neutral atoms. Every run is a single point at a structure that r²SCAN relaxed in our DFT code, in a cell that a learned potential had quenched. A defect's structure is a minimum from a search about one site. It needn't be the lowest there, nor its charge the stable one. The cell has one defect for about 100 O, and a uniform background cancels any charge. Its O are matched to the perfect film's by the least movement, which also names any vacant site, and a distance from the defect is from the nearest of that site and its H. r²SCAN and LAK are meta-GGAs, and HSE06 is a screened hybrid. A shift is a core electron's binding energy, as XPS sees it, less its element's mean in the perfect cell. An initial-state shift has no hole, and is that of the depth of r²SCAN's 1s level, for the metals too. A shift with the hole comes from the cost in total energy of taking an electron from one atom's O 1s, In 3d, Ga 2p or Zn 2p shell and out of the cell, while the valence electrons relax, without spin, and the atoms and the other core electrons are held. That cost less the 1s level's depth is set against its mean over eight O, or two atoms of that metal, drawn at random from the perfect cell, and the difference is added to the initial-state shift. A defect's cell is aligned with the perfect one on the levels of the half of the atoms that lie furthest from the defect. The atoms described are any hydroxyl's O, the nearest metal to any H on metal and, where electrons are trapped, the nearby metal or pair of metals whose spheres gain most s electrons in r²SCAN. Beside an H, those must also match the metals that hold the electrons in our DFT code. If that leaves no O or no metal, the most changed one is added, which is that within 4 Å whose 1s level the defect moves most, up or down. In, Ga and Zn count as bonded to O within 2.65, 2.35 and 2.5 Å, and to H within 2.45, 2.2 and 2.25, and H to O within 1.3.", "film's_making": "The film is modelled by 8 cubic, periodic and stoichiometric cells of 168 atoms, with no surface and no hydrogen of their own. A learned potential cooled each from a melt, at 30 K/ps from 1,900 to 700 K, at no pressure. Most compositions were cooled more slowly, but those like this one then tend to crystallise. r²SCAN relaxed the cells to zero pressure, though a cube keeps a shear stress of about 1 GPa, and aged them: it put a vacancy (neutral, and +2) or a proton at each O, or a hydride beside each metal atom, relaxed, undid that and relaxed again, and kept any form that was over 0.04 eV lower with no O–O or metal–metal bond. A wider search can still find lower ones. A sputtered or ALD film isn't made so, and its structure may differ.", "known_errors": "An initial-state shift can have the wrong sign beside a defect: in our first 450 or so defects, r²SCAN's hole added 0.4 to 1.0 eV at a hydroxyl, and took 0.3 to 1.0 eV from a metal with trapped electrons, 0.2 ± 0.1 from a hydride's metal and 0.1 ± 0.2 from an O beside a vacancy. Beside a charged defect that was alone, with no free carriers, the shifts would be roughly 0.2 eV higher for each positive charge and lower for each negative one, which can be 100% of them, and that isn't added. The few drawn atoms leave the zero of the shifts with a hole unsure by about 0.04 eV, or 8% of a shift of 0.5 eV. In five defects' cells, a cutoff of 600 eV or four k-points moved r²SCAN's shifts by at most 0.01 eV, or 2% of their mean size. Between gases, such shifts were within about 5% of those of PySCF with all electrons, though each metal had only two or three gases. No larger cell was tried, and no second code has repeated a film.", "lab_check": "Against hydroxyls' measured O 1s shifts in eight crystalline hydroxides and oxyhydroxides, r²SCAN's were 14% (0.16 eV) off on average, mostly too small, which passes our bar of 25%. LAK's and HSE06's were 12% off. In amorphous InGaZnO₄, ZnGa₂O₄ and ZnAl₂O₄, seven separations of O 1s from a metal's line, less the same in that metal's own oxide, were 92% (0.23 eV) off in r²SCAN, which misses that bar, though the sources themselves scatter by 0.1 to 0.3 eV. The shifts of metal–metal bonds in GaSe and InSe had the right sign and were 33% too small, but are too few for a test. No shift at a vacancy or a hydride was checked.", "series": "XPS shifts: added H atoms in amorphous In–Zn oxide (In:Zn = 2:1)", "cell": {"name": "cell 3, site 156", "atoms_with_no_defect": "In48 Zn24 O96", "side_Å": 13.03, "film's_density_g/cm³": 6.48}, "charge": "+1", "hydrogen_is": "a hydroxyl", "atoms_within_4_Å_of_the_defect_or_described_below,_by_their_numbers_in_this_cell,_xyz_in_Å": "H 168: 0.00 0.00 0.00; O 90: -0.64 -0.34 -0.63; Zn 69: 0.50 -1.26 2.03; Zn 62: 0.07 0.21 -2.45; Zn 71: -2.37 0.69 -0.08; O 156: 2.23 0.07 1.53; O 135: -0.65 0.21 2.62; O 80: -1.41 2.34 0.36; In 17: -0.34 -2.66 -0.62; O 158: 1.94 -0.25 -2.00; O 151: 1.46 -2.41 0.58; O 119: -1.17 -2.35 1.28; Zn 66: -0.56 2.03 2.06; In 31: 2.92 -1.06 -0.22; Zn 61: -0.09 3.01 -0.96; In 44: 2.56 1.98 0.73; O 85: -0.53 2.08 -2.59; O 159: 1.91 2.62 -1.17; O 76: -3.45 -0.33 1.13; O 126: 0.58 -2.68 -2.46; O 120: 1.09 3.05 1.79; O 91: -3.20 0.66 -1.84; Zn 59: -3.08 -2.14 0.49; Zn 64: -2.46 -0.36 2.90; O 78: -2.43 -2.63 -1.34; Zn 49: -2.67 -1.13 -2.63; O 117: -1.15 -0.64 -3.76", "about_this_form": ["The perfect film here is a lower form of the cell, to which the search for this defect led, though the drawn atoms are the first form's."], "atoms": [{"line": "O 1s of atom 90", "is": "a hydroxyl's O", "neighbours_(and_how_many_O_each_metal_has)": "Zn at 2.02 Å (4 O), Zn at 2.09 Å (4 O), In at 2.33 Å (6 O); H at 0.967 Å", "from_the_defect_Å": 0.97, "in_the_perfect_film": "Zn at 1.91 Å (4 O), Zn at 1.94 Å (4 O), In at 2.13 Å (6 O)", "moved_from_there_Å": 0.12, "initial-state_shift_in_r²SCAN_eV": 1.11, "of_which_the_change_from_the_perfect_film_eV": 1.92, "shift_with_the_hole_eV": {"r²SCAN": 2.02, "LAK": 2.2, "HSE06": 2.03}}, {"line": "Zn 2p of atom 71", "is": "the most changed metal within 4 Å", "neighbours": "O at 1.92, 1.94, 1.96 and 2.09 Å; nearest metal Zn at 2.97 Å", "from_the_defect_Å": 2.47, "in_the_perfect_film": "O at 1.94, 1.96, 1.98 and 2.00 Å; nearest metal Zn at 2.92 Å", "moved_from_there_Å": 0.29, "initial-state_shift_in_r²SCAN_eV": 0.08, "of_which_the_change_from_the_perfect_film_eV": 0.55, "shift_with_the_hole_eV": {"r²SCAN": 0.25, "LAK": 0.25, "HSE06": 0.25}}], "other_atoms_within_4_Å": {"columns": "the atom (and its neighbours), its distance from the defect in Å, its initial-state shift in r²SCAN, and the change in that from the perfect film, in eV", "rows": ["Zn 69 (5 O) 2.44 -0.12 0.27", "Zn 62 (4 O) 2.46 0.30 0.42", "O 156 (In3Zn) 2.71 0.29 0.07", "O 135 (Zn4) 2.71 -0.25 0.10", "O 80 (Zn4) 2.75 0.62 0.19", "In 17 (6 O) 2.75 -0.16 0.35", "O 158 (In3Zn) 2.80 0.29 0.02", "O 151 (In3Zn) 2.87 0.12 0.14", "O 119 (In2Zn2) 2.93 -0.02 0.15", "Zn 66 (4 O) 2.95 -0.14 0.08", "In 31 (5 O) 3.12 0.24 0.09", "Zn 61 (4 O) 3.16 0.41 0.07", "In 44 (5 O) 3.31 -0.02 0.01", "O 85 (InZn3) 3.36 0.28 0.05", "O 159 (In3Zn) 3.45 0.35 -0.02", "O 76 (Zn4) 3.65 0.16 0.12", "O 126 (In4) 3.68 -0.32 0.05", "O 120 (In3Zn) 3.70 0.33 0.00", "O 91 (In2Zn2) 3.75 0.18 0.34", "Zn 59 (4 O) 3.78 0.22 0.06", "Zn 64 (5 O, was 4 O) 3.82 -0.04 -0.01", "O 78 (In2Zn2) 3.82 0.54 0.13", "Zn 49 (4 O) 3.92 0.00 0.15", "O 117 (In2Zn2) 3.98 0.42 0.17"]}, "initial-state_shifts_in_r²SCAN_of_the_cell's_95_O_other_than_a_hydroxyl's": {"mean_change_from_the_perfect_film_of_the_14_within_4_Å_eV": 0.11, "greatest_eV": {"here": 0.81, "at_the_same_sites_in_the_perfect_film": 0.8}, "number_over_+0.8_eV": {"here": 1, "at_the_same_sites_in_the_perfect_film": 0}}, "rough_addition_to_the_shifts_beside_the_defect_if_it_were_alone,_with_no_background_or_free_carriers,_as_a_point_charge_in_the_film's_calculated_static_permittivity_eV": 0.18, "mean_seconds_for_one_hole_on_16_vCPUs,_with_the_last_two_starting_from_r²SCAN's_orbitals": {"the start in PBEsol": 198, "r²SCAN": 368, "LAK": 413, "HSE06": 2047}, "run_times": ["r²SCAN ground state, with core levels and field gradients, in VASP, 2 runs (168 to 169 atoms): 503 to 729 s each on 16 vCPUs (AMD EPYC, Intel Xeon).", "single points with a core hole in r²SCAN, then LAK, then HSE06, in VASP, 2 runs (169 atoms): 2,876 to 3,180 s each on 16 vCPUs (AMD EPYC, Intel Xeon).", "LAK ground state, with core levels and field gradients, in VASP (169 atoms): 521 s on 16 vCPUs (Intel Xeon).", "HSE06 ground state, with core levels and field gradients, in VASP (169 atoms): 2,272 s on 16 vCPUs (AMD EPYC)."]}